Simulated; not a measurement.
{"reaction": "MoO(NEtMe)4 → MoO(NEtMe)3 + NEtMe", "what": "Loss of NEtMe from tetrakis(ethylmethylamido)oxomolybdenum as a radical, in the gas", "ligands": {"NEtMe": "ethylmethylamido"}, "about": "Each species is calculated as one uncharged molecule in vacuum, in its lowest form found, whatever its form in a real solid, liquid or vapour. Molecules are chosen to fill series, and some have never been made.", "series": ["Loss of X from Mo(O)X4 as a radical, in the gas"], "method": {"program": "The DFT code, in Gaussian basis sets, with all electrons and scalar relativity (X2C).", "structures": "Shapes, conformers and spins were searched with the learned potential OrbMol-v2. The lowest few of each spin were then relaxed in PBE0-D3(BJ), which also gave the harmonic vibrations. That used x2c-TZVPPall on C and H, and the energies' basis on other atoms.", "energies": "Single points on those structures, each with a search for lower electronic states, in x2c-TZVPPall (quadruple zeta from K on) with added diffuse functions, and with no counterpoise correction. Open shells are unrestricted, and so is a singlet where that lowers it. Each species has the spin that is lowest in ωB97M-V, which is the main method. ωB97M(2) is a double hybrid. Its second-order term can fail badly for a partly filled d shell, above all in the first row.", "thermal_terms": "An ideal gas at 1 bar, of rigid rotors with PBE0-D3(BJ)'s unscaled harmonic vibrations. The entropy of modes under about 100 cm⁻¹ is damped by Grimme's formula. Only one conformer counts, so entropies and free energies of floppy molecules are rough. All the methods share these terms, and the spin–orbit shift.", "charges_and_bond_orders": "Intrinsic charges and spin populations come from the DFT code's own form of intrinsic atomic orbitals, and bond orders are Wiberg–Mayer indices in similar orbitals.", "spin_orbit_coupling": "Its shift is that of self-consistent two-component PBE0, in a triple-zeta basis with spin–orbit core potentials on heavy atoms. A light degenerate radical has its first-order lowering instead, and a free F, Cl or Br atom has its hydride's shift plus that lowering (an atom's from the DFT code's built-in PBE atom)."}, "check_against_measurements": "This reaction counts as unchecked, as the check had too few cases like it. On 30 measured transition metals' bond enthalpies (nearly all to F, Cl or methyl, and none of them to Zr or Hf), ωB97M-V is off by a mean of 18 kJ/mol (4.8%), and passes the marks that were set beforehand.", "check_of_the_search": "Of 139 random reactions that were searched again, with 2.5 times the effort and other random starts, 0 of 263 species and 2 of 32 saddles came out over 4 kJ/mol lower. The largest fall in a barrier was 41 kJ/mol (13%). The reaction enthalpies moved by a mean of 0.1 kJ/mol (0.04%). That leaves out 1 whose repeat hadn't ended.", "products_less_reactants": {"enthalpy_at_298_K_kJ_per_mol": {"ωB97M-V": 130.9, "PBE0-D3(BJ)": 138.4, "r²SCAN-D4": 159.2, "ωB97M(2)": 174.9}, "agreement": "The 4 values agree on its sign. They span 44 kJ/mol, or 34% of ωB97M-V's.", "its_parts_kJ_per_mol": {"ωB97M-V electronic energy": 143.3, "spin–orbit shift": -0.1, "PBE0-D3(BJ) zero-point energy": -16.9, "heating to 298 K": 4.6}, "PBE0-D3(BJ)_entropy_at_298_K_J_per_mol_K": 238, "ωB97M-V_Gibbs_energy_at_1_bar_kJ_per_mol": {"298 K": 60, "500 K": 13, "700 K": -32}, "D3(BJ)_dispersion's_part_of_PBE0's_value_kJ_per_mol": 42.3}, "the_broken_bond_in_PBE0-D3(BJ)": {"ligand": "NEtMe", "distances_Å": {"Mo–N": 2.019}, "bond_order": 0.8, "relaxed_force_constant_N_per_m": 268, "ligand's_intrinsic_charge_e": -0.28, "ligand's_Bader_charge_e": -0.42, "electronic_energy_to_part_the_unrelaxed_fragments_kJ_per_mol": 267, "their_relaxation_afterwards_kJ_per_mol": {"the rest": -108, "the ligand": -8}}, "ceilings_on_the_rate": {"method": "A rough ceiling, as no path was searched: the equilibrium constant, times the rate at which the two products would rejoin if every collision of hard spheres 5 Å across did so, and at most kT/h. A barrier to rejoining, a change of spin or the need to line up makes the real rate lower, perhaps by powers of ten. It's the forward rate alone, in the high-pressure limit, so a small molecule at a reactor's pressure can be far slower, and a surface far faster. The rates aren't checked against measurements, and an error of 10 kJ/mol changes one 8-fold at 300 °C. The methods share their entropies, whose error can be tenfold too, and isn't in the spread.", "200 °C": {"log10_of_the_rate_per_s": {"ωB97M-V": 7.6, "PBE0-D3(BJ)": 6.8, "r²SCAN-D4": 4.5, "ωB97M(2)": 2.8}, "spread_across_methods_in_powers_of_ten": 4.9, "in_ωB97M-V": {"set_by": "the products' parting", "ΔH_kJ_per_mol": 130, "log10_of_the_prefactor_of_exp(−ΔH/RT)_per_s": 21.9}}, "300 °C": {"log10_of_the_rate_per_s": {"ωB97M-V": 10.0, "PBE0-D3(BJ)": 9.3, "r²SCAN-D4": 7.5, "ωB97M(2)": 6.0}, "spread_across_methods_in_powers_of_ten": 4.0, "in_ωB97M-V": {"set_by": "the products' parting", "ΔH_kJ_per_mol": 129, "log10_of_the_prefactor_of_exp(−ΔH/RT)_per_s": 21.8}}, "400 °C": {"log10_of_the_rate_per_s": {"ωB97M-V": 11.7, "PBE0-D3(BJ)": 11.1, "r²SCAN-D4": 9.5, "ωB97M(2)": 8.3}, "spread_across_methods_in_powers_of_ten": 3.4, "in_ωB97M-V": {"set_by": "the products' parting", "ΔH_kJ_per_mol": 128, "log10_of_the_prefactor_of_exp(−ΔH/RT)_per_s": 21.6}}}, "species": [{"species": "MoO(NEtMe)4", "name": "tetrakis(ethylmethylamido)oxomolybdenum", "formula": "C12H32MoN4O", "spin": "singlet", "starts_relaxed": {"by the learned potential": 68, "by DFT, until clearly higher": 2}, "in_PBE0-D3(BJ)": {"bonds_to_the_centre": [{"ligand": "O", "count": 1, "distances_Å": {"Mo–O": 1.683}, "bond_order": 1.78, "relaxed_force_constant_N_per_m": 739, "ligand's_intrinsic_charge_e": -0.56}, {"ligand": "NEtMe", "count": 1, "distances_Å": {"Mo–N": 1.975}, "bond_order": 0.91, "relaxed_force_constant_N_per_m": 281, "ligand's_intrinsic_charge_e": -0.25}, {"ligand": "NEtMe", "count": 2, "distances_Å": {"Mo–N": 2.019}, "bond_order": 0.8, "relaxed_force_constant_N_per_m": 268, "ligand's_intrinsic_charge_e": -0.28}, {"ligand": "NEtMe", "count": 1, "distances_Å": {"Mo–N": 1.965}, "bond_order": 0.9, "relaxed_force_constant_N_per_m": 286, "ligand's_intrinsic_charge_e": -0.22}], "angles_degrees": {"N–Mo–N": [88, 91, 93, 114, 179], "N–Mo–O": [88, 91, 117, 129]}, "centre's_charge_e": {"intrinsic": 1.56, "Bader": 2.49}, "dipole_moment_D": 2.51, "highest_filled_level_eV": -5.53, "orbital_gap_eV": 3.91, "zero_point_energy_kJ_per_mol": 1171.5, "entropy_at_298_K_J_per_mol_K": 698, "strongest_harmonic_infrared_bands_[cm⁻¹,km/mol]": [[973, 151], [1024, 222], [2955, 213], [2979, 275], [3014, 210]], "atoms_Å": "Mo 0.000 0.000 0.000; O -0.300 -0.741 -1.481; C 0.071 -3.551 0.806; C -0.258 -2.416 1.765; N 0.476 -1.190 1.502; C 1.806 -1.216 2.073; H -0.488 -4.452 1.068; H 1.134 -3.798 0.832; H -0.189 -3.270 -0.216; H -1.325 -2.198 1.711; H -0.039 -2.731 2.793; H 2.247 -0.221 2.094; H 1.751 -1.578 3.107; H 2.497 -1.872 1.529; C 2.715 -0.504 -2.685; C 2.626 -0.806 -1.197; N 1.949 0.250 -0.463; C 2.858 1.298 -0.098; H 3.253 0.428 -2.870; H 3.238 -1.304 -3.213; H 1.711 -0.413 -3.102; H 3.634 -0.958 -0.785; H 2.090 -1.748 -1.059; H 3.482 1.599 -0.950; H 2.317 2.177 0.246; H 3.552 0.991 0.702; C -3.331 1.473 1.499; C -2.503 0.209 1.689; N -1.941 -0.298 0.459; C -2.898 -1.048 -0.309; H -4.180 1.299 0.836; H -3.721 1.825 2.457; H -2.720 2.264 1.063; H -3.132 -0.564 2.156; H -1.694 0.409 2.398; H -3.268 -1.920 0.253; H -2.443 -1.397 -1.233; H -3.778 -0.444 -0.567; C -0.732 2.562 -1.802; C -0.378 3.003 -0.398; N -0.066 1.904 0.478; C 0.227 2.317 1.827; H -0.959 3.430 -2.423; H 0.096 2.021 -2.264; H -1.605 1.907 -1.800; H 0.478 3.695 -0.431; H -1.212 3.582 0.030; H 1.043 3.052 1.855; H -0.649 2.782 2.300; H 0.524 1.465 2.441"}}, {"species": "MoO(NEtMe)3", "name": "tris(ethylmethylamido)oxomolybdenum", "formula": "C9H24MoN3O", "spin": "doublet", "⟨S²⟩_in_ωB97M-V": 0.753, "starts_relaxed": {"by the learned potential": 48, "by DFT, until clearly higher": 2}, "in_PBE0-D3(BJ)": {"bonds_to_the_centre": [{"ligand": "O", "count": 1, "distances_Å": {"Mo–O": 1.696}, "bond_order": 1.77, "relaxed_force_constant_N_per_m": 737, "ligand's_intrinsic_charge_e": -0.65}, {"ligand": "NEtMe", "count": 3, "distances_Å": {"Mo–N": 1.946}, "bond_order": 0.93, "relaxed_force_constant_N_per_m": 337, "ligand's_intrinsic_charge_e": -0.27}], "angles_degrees": {"N–Mo–N": [104, 105, 110], "N–Mo–O": [109, 113, 114]}, "centre's_charge_e": {"intrinsic": 1.45, "Bader": 2.24}, "centre's_intrinsic_spin_population": 0.88, "dipole_moment_D": 3.19, "highest_filled_level_eV": -4.88, "orbital_gap_eV": 3.67, "zero_point_energy_kJ_per_mol": 876.9, "entropy_at_298_K_J_per_mol_K": 622, "strongest_harmonic_infrared_bands_[cm⁻¹,km/mol]": [[964, 214], [1020, 269], [2984, 194], [2991, 305], [3129, 120]], "atoms_Å": "Mo 0.000 0.000 0.000; O 0.155 -1.043 -1.328; C -1.582 0.329 3.553; C -2.044 0.534 2.118; N -1.489 -0.420 1.180; C -2.016 -1.760 1.309; H -1.887 -0.643 3.941; H -0.494 0.393 3.615; H -2.010 1.095 4.204; H -1.762 1.539 1.790; H -3.142 0.486 2.074; H -3.111 -1.754 1.228; H -1.758 -2.223 2.270; H -1.625 -2.397 0.515; C 2.466 -1.657 2.494; C 2.570 -0.918 1.167; N 1.641 0.188 1.031; C 1.964 1.337 1.842; H 1.461 -2.062 2.628; H 3.176 -2.486 2.525; H 2.684 -1.003 3.340; H 2.391 -1.619 0.347; H 3.594 -0.540 1.036; H 1.916 1.119 2.916; H 1.266 2.150 1.640; H 2.980 1.697 1.626; C 0.907 2.370 -2.710; C 0.684 2.613 -1.225; N -0.370 1.806 -0.634; C -1.694 2.181 -1.083; H 1.745 2.971 -3.071; H 1.132 1.317 -2.893; H 0.030 2.636 -3.302; H 1.613 2.409 -0.687; H 0.448 3.674 -1.055; H -1.852 1.997 -2.153; H -1.869 3.250 -0.900; H -2.452 1.617 -0.538"}}, {"species": "NEtMe", "name": "ethylmethylaminyl radical", "formula": "C3H8N", "smiles": "CC[N]C", "spin": "doublet", "⟨S²⟩_in_ωB97M-V": 0.754}], "run_times": ["search over shapes, conformers and spins, with the learned potential OrbMol-v2, 3 runs (12 to 50 atoms): 22 to 1,423 s each on 4 vCPUs (AMD EPYC, Intel Xeon).", "PBE0-D3(BJ) relaxations and vibrations, in the DFT code (50 atoms): 792 s on 32 vCPUs (AMD EPYC).", "single points in four functionals, with PBE0's charges and bond orders, in the DFT code (50 atoms): 334 s on 32 vCPUs (AMD EPYC).", "PBE0-D3(BJ) relaxations and vibrations, in the DFT code (38 atoms): 1,211 s on 16 vCPUs (AMD EPYC).", "single points in four functionals, with PBE0's charges and bond orders, in the DFT code (38 atoms): 410 s on 16 vCPUs (AMD EPYC).", "PBE0-D3(BJ) relaxations and vibrations, in the DFT code (12 atoms): 32 s on 4 vCPUs (AMD EPYC).", "single points in four functionals, with PBE0's charges and bond orders, in the DFT code (12 atoms): 47 s on 4 vCPUs (AMD EPYC).", "PBE0 single points without and with spin–orbit coupling, in the DFT code, 2 runs (38 to 50 atoms): 73 to 299 s each on 16 vCPUs (AMD EPYC).", "PBE0 single points without and with spin–orbit coupling, in the DFT code (12 atoms): 33 s on 4 vCPUs (AMD EPYC).", "PBE0-D3(BJ) single points of the two unrelaxed fragments, in the DFT code (38 atoms): 38 s on 16 vCPUs (AMD EPYC)."]}